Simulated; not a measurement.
{"formula": "Cu2SiTe3", "space_group": "Cc", "property": "point defect", "of": {"defect": "Mg on Cu's site", "site": ["Cu", "4a", 0, 0.0851, 0]}, "method": {"name": "HSE06 supercell at one k-point, with the atoms held where r²SCAN+rVV10 left them after a search in PBEsol, and corrected for its size", "program": "VASP 6.6.1, with our DFT code for the band gap and the permittivities, and pydefect 0.10.1 for the correction"}, "notes": ["Charges from +1 to −1 were calculated, in a supercell of 48 atoms whose images lie 11.0 Å apart. There, at one mean-value k-point, away from Γ, VASP relaxed ten defect structures with PBEsol, and then, with r²SCAN+rVV10, the best at each charge that the defect held. A relaxation stops, often at its first step in the second functional, once it is predicted to gain under 4 meV more in the first or 8 meV in the second, and that gain is counted. One that runs out of steps may have up to 50 meV left. The size correction (after Kumagai and Oba) uses a static permittivity of 11.8 to 14.0 by axis, from our DFT code's perturbation theory with r²SCAN. That functional gives this crystal a direct gap of only 0.52 eV, so the permittivity is a rough one, from a coarse k-mesh that avoids the points of high symmetry. Of two sites it is on the one that is lowest at a charge of +1, by 0.04 eV in PBEsol. Its other charges were started only there, and on another site its levels may differ.", "Only the nearest neighbours are listed, so longer bonds may be left out.", "A shallow level's depth isn't the hybrid's own, since the model takes its mass and permittivity from the study in r²SCAN.", "The remaining notes are on the crystal's structure and ground state.", "The ground state's two gaps alone don't show whether spin–orbit coupling has inverted the bands.", "r²SCAN+rVV10 puts Cu's and Ag's filled d levels too high, so such a compound's gap is typically 0.6 to 1.1 eV too narrow, and can close.", "With spin–orbit coupling a gap in r²SCAN+rVV10 is usually too narrow, unless the bands are inverted, so it needn't be nearer the real one than the gap without."], "caution": "The crystal's structure or ground state is in some doubt; see the notes after the results.", "values": {"host_band_gap_eV": 0.87, "stable_charges": [1, 0], "transition_levels": [{"charges": "+1/0", "above_valence_band_eV": 0.84, "below_conduction_band_eV": 0.03, "kind": "shallow donor"}]}, "structure": {"cell": {"a": 7.191, "b": 12.532, "c": 7.208, "beta": 108.97}, "sites": [["Cu", "4a", 0, 0.0851, 0], ["Cu", "4a", 0.0127, 0.2534, 0.5045], ["Si", "4a", 0.0219, 0.415, 0.0201], ["Te", "4a", 0.3799, 0.084, 0.1345], ["Te", "4a", 0.3858, 0.2481, 0.6329], ["Te", "4a", 0.391, 0.4151, 0.1265]], "relaxed_in": "r²SCAN+rVV10", "starting_structure": "a calculated one from the Materials Project"}, "ground_state": {"method": "r²SCAN+rVV10", "program": "our DFT code", "energy_above_hull_meV_per_atom": 21, "magnetic_order": "none"}, "notes_on_the_results": {"notes": ["VASP then ran HSE06 on three of the defect's structures and on the perfect cell, with the atoms held. Those are the states that were stable in r²SCAN or might become so, and the hybrid hasn't tested any other charge. The valence-band top is the perfect cell's highest level, moved by r²SCAN's step from its k-point to the true top, and the gap of 0.9 eV is HSE06's by our DFT code. These values leave out spin–orbit coupling, which narrows the ground state's gap by 0.15 eV.", "As the Fermi level rises through the gap, the defect's charge goes from +1 to 0. (+1/0) is shallow: no deeper state of its electron was found, and a hydrogen-like model with a calculated band mass of 0.31 free-electron masses binds it by roughly 0.026 eV. No negative state was found to be stable in the gap (though the crossing (+1/−1) lies only 0.12 eV inside the conduction band).", "Counting from the valence-band top, the study from r²SCAN+rVV10's energies, in the same gap, has (+1/0) shallow, about 0.026 eV from the conduction-band bottom by a hydrogen-like model.", "At a charge of +1, it has 4 Te at 2.70 to 2.79 Å, where Cu had 4 Te at 2.54 to 2.59 Å.", "The remaining notes are on the crystal's structure and ground state.", "Only estimates put some other structures of this formula higher, so one may still be lower. They rest on stored DFT results in our DFT code's r²SCAN, shifted by a fit to the scale of our DFT code's r²SCAN+rVV10. Only the shift depends on structures that a learned potential relaxed."], "on_the_method": {"known_error": "Twenty donors' levels were 0.13 eV from measured ones on average, but the eight deeper than 0.1 eV were 0.3 off and the worst 1.2."}}, "run_times": {"this_property": ["Our DFT code, r²SCAN single point (12 atoms, 36 k-points): 15 s on 4 vCPUs (Intel Xeon 6975P-C).", "Our DFT code, r²SCAN single point (12 atoms, 135 k-points): 18 s on 16 vCPUs (AMD EPYC).", "Our DFT code, r²SCAN single point with band energies (12 atoms, 80 k-points, bands at 146 k-points): 3 s on one H100 GPU.", "Our DFT code, r²SCAN single point with band energies (12 atoms, 80 k-points, bands at 37 k-points): 42 s on 4 vCPUs (Intel Xeon Platinum 8488C).", "Our DFT code, r²SCAN single point with band energies (12 atoms, 80 k-points, bands at 15 k-points): 9 s on 16 vCPUs (AMD EPYC).", "Our DFT code, HSE06 single point with band energies (12 atoms, 60 k-points, bands at 4 k-points): 4.3 min on 16 vCPUs (AMD EPYC).", "Our DFT code, HSE06 single point (12 atoms, 60 k-points): 3.3 min on 16 vCPUs (AMD EPYC).", "Our DFT code, r²SCAN single point with band energies (12 atoms, 4×4×4 k-mesh, bands at 4 k-points): 17 s on 4 vCPUs (Intel Xeon 6975P-C).", "Our DFT code, r²SCAN DFPT permittivity and Born charges with their ground state (12 atoms, 3×3×3 k-mesh): 14 min on 4 vCPUs (Intel Xeon 6975P-C).", "Our DFT code, r²SCAN DFPT Γ-point phonons with their ground state (12 atoms, 3×3×3 k-mesh): 40 min on 16 vCPUs (Intel Xeon).", "pydefect, finite-size charge corrections, 15 runs: 2 to 3 s each on 4 vCPUs (AMD EPYC), summing to 34 s.", "Its runs, timed or not, include those on the perfect crystal, and the semilocal search for the defect's structures."]}}